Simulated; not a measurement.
{"formula": "Fr3CuCl5", "space_group": "I4/mcm", "property": "Bader charges", "method": {"name": "r²SCAN+rVV10, with Bader's analysis of the density", "program": "our DFT code", "known_error": "In our tests on over 100 crystals, our DFT code's and VASP's mean charges of an element differed by 0.01 e in the median, and by about 0.3 e at most, in perchlorates, where our DFT code's match a calculation with all the electrons."}, "notes": ["Sites are numbered by element in the order of the structure's list, and are given only where an element's atoms differ by 0.05 e or more.", "A Bader charge is not an oxidation state: in a salt it's usually smaller, and in an alloy it also counts how the atoms share the space.", "Our own script averages the atoms' charges, and gives any maximum of the density on a bond between two like atoms of a non-metal or metalloid to those atoms.", "The values leave out spin–orbit coupling.", "The remaining notes are on the crystal's structure and ground state.", "Nearly all the compounds of Fr from which the hull is built are copies of like elements' compounds, so a missing competing phase is likelier than usual.", "r²SCAN binds monovalent Cu in halides too weakly against divalent Cu and the metal, by 0.3 to 0.5 eV for each Cu atom in our tests against measurement. So it makes the real CuCl, CuBr and CuI unstable, and halides with less Cu too stable.", "Without a U, the gap in r²SCAN+rVV10 of a compound with moments on an open d shell can be several times too narrow.", "r²SCAN+rVV10 can choose the wrong magnetic order, or give one to a crystal that really has none."], "caution": "The crystal's structure or ground state is in some doubt; see the notes after the results.", "structure": {"cell": {"a": 9.461, "c": 13.731}, "sites": [["Fr", "4a", 0, 0, 0.25], ["Fr", "8h", 0.161, 0.661, 0], ["Cu", "4b", 0, 0.5, 0.25], ["Cl", "4c", 0, 0, 0], ["Cl", "16l", 0.1449, 0.6449, 0.3307]], "relaxed_in": "r²SCAN+rVV10", "starting_structure": "a guess, made by putting other elements into another crystal's structure, with its cell estimated from like compounds, by learned potentials and a fit to DFT's volumes"}, "values": {"mean_charges_e": {"Fr": 0.88, "Cu": 0.96, "Cl": -0.72}, "charges_of_unlike_sites_e": {"Cl1": -0.85, "Cl2": -0.69}, "mean_basin_volumes_Å3": {"Fr": 42.1, "Cu": 12.3, "Cl": 33.7}}, "ground_state": {"method": "r²SCAN+rVV10", "program": "our DFT code", "energy_above_hull_meV_per_atom": 24, "magnetic_order": "ferromagnetic", "kind_of_order_is_decided_in_this_method": false}, "notes_on_the_results": {"notes": ["The remaining notes are on the crystal's structure and ground state.", "The magnetic order is undecided, since the lowest states are too close to rank with confidence.", "The gap depends on the order: in r²SCAN+rVV10 and on the same k-points, another state, with opposed spins and no net moment, has a gap that is 0.10 eV wider."]}, "run_times": {"this_property": ["Our DFT code, r²SCAN+rVV10 single point with Bader charges (18 atoms, 75 k-points, spin-polarised): 88 s on 16 vCPUs (Intel Xeon)."]}}